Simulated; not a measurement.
{"film": "amorphous In₂O₃ (in cells of 150 atoms)", "defect": "an oxygen vacancy", "series": "Oxygen vacancies in amorphous In₂O₃ (in cells of 150 atoms), from site to site", "method": "Plane-wave PAW DFT in our DFT code, at the one k-point (¼, ¼, ¼) and at the film's own fixed lattice. r²SCAN found the structures, with the middle of a smooth cutoff at 330 eV in the searches and then at 540 eV. HSE06, DD-PBE0 and HISS are single points at those structures, at 510 eV. DD-PBE0 has 1/ε∞ = 0.238 of exact exchange, by the film's calculated ε∞, and HISS is a double range-separated hybrid. An even number of electrons was relaxed without spin, and then tested for a lower magnetic state in r²SCAN, but in the hybrids only at saddles with a narrow gap. \"HSE06, relaxed\" is no single point, but has each structure converged again in HSE06. At each charge DFT relaxed starting structures about the site, and for a full shell that stayed there a learned potential proposed more. The lowest form at the site was taken, which needn't be the lowest in the cell. Where hops were searched, it then settled, step by step, into any lower minimum that it reaches with its electrons kept, either over less than 0.2 eV or, if that minimum is no hop away, by a way no higher than its lowest hop. Values are for the settled form unless they say otherwise. A vacancy lies at that O site of the perfect film which is left over when all O are matched to those by the least movement, so it can move while trapped electrons stay on some of the same metals. An ionised one often settles at another site, and its main level then includes that move. Annealing, which wasn't done, would let an ionised one find lower sites and the glass close up further about it, and so raise its levels. Where no other start held two electrons, some moved metals or an O by 1 to 3 Å to make room for them, and how fast such a form arises is unknown. A formation energy has the Fermi level at the conduction edge, counts O from ½O₂ and H from ½H₂ at rest, and has Kumagai and Oba's correction for a charge's images. A level (q/q′) is the Fermi level at which those charges tie. Levels are counted from the same method's conduction edge in the perfect cell, with its atoms at rest, so a negative one is in the gap and a positive one in the band. That edge is at Γ, from a 2×2×2 mesh. Electrons that spread over more than a quarter of the atoms are the band's, and give no value. Atoms' shares and charges, lengths and harmonic wavenumbers are r²SCAN's. A free energy adds the ideal gas and three modes for each atom that comes or goes, and no other change in the film's vibrations or edges. To see whether the glass itself had relaxed, each full shell's form was undone, with any missing O put back in the best of up to 25 holes. A form one hop away wasn't, and may include such a gain. It's the end of one of the lowest few hops, and others may end lower. A metal counts as bonded to O and to H within 2.65 and 2.45 Å for In. A bond to O is broken or made if it passes that by 0.15 Å on both sides. Coordinates are in Å from the O, the vacant site, the H or the middle of two H.", "film's_making": "The film is modelled by 6 cubic and periodic cells of 150 atoms, with no surface and no hydrogen of their own. They're fully oxidised (In at +3), so no cation dopes them, and they have no carriers. A learned potential cooled each from a melt, at 30 K/ps from 1,900 to 700 K, at no pressure. 6 more of this film's cells were dropped for beginning to crystallise. r²SCAN relaxed the cells to zero pressure, though a cube keeps a shear stress, mostly of 1 to 2 GPa, and aged them: it put a vacancy (neutral, and +2) or a proton at each O, or a hydride beside each metal atom, relaxed, undid that and relaxed again, and kept forms that were over 0.04 eV lower with no O–O or metal–metal bond. A wider search can still find lower ones. A sputtered or ALD film isn't made so, and its structure may differ.", "known_errors": "A random sample of defects was repeated, across some tens of amorphous oxides of In or Sn with various other cations. At the same structures, 34 r²SCAN levels differed in VASP by 0.03 eV, and 70 formation energies by 0.05 (root mean squares; 2 and 4% of the gap). From each method's conduction edge, 136 levels lay on average 0.53 eV higher in r²SCAN than in the RPA with G₀W₀'s edge, and 0.38 higher in HSE06 (20 and 14% of G₀W₀'s gap). DD-PBE0's and HISS's differed from the RPA's by 2 and 4% of it (root mean squares), though their gaps are 19 and 23% wider. None of those was a one-electron level, or that of a hydroxyl's own search. The following tests are of the same methods in amorphous In–Ga–Zn oxides, and not in this film. At 34 sites r²SCAN's search was repeated with twice the effort and another seed. Of their 60 forms, 49 kept their energy within 0.05 eV. Seven came out lower, by up to 0.4 eV (about 30% of r²SCAN's gap), and four higher, by up to 0.75. Forms in five compositions were relaxed again in cells eight times as large, in r²SCAN at the lower cutoff and with no new search. Some bare vacancies then gave their electrons to the band, and fell by 0.4 to 1.5 eV (30% of r²SCAN's gap or more), so the small cell can hold forms that a film wouldn't. They were all three neutral ones whose filled level lay within 0.3 eV of the conduction edge, three of 13 from there to 0.7, and seven of nine at +1 within 0.6, but none of 13 deeper forms. With electrons kept at the defect, 39 levels moved by 0.05 eV (root mean square; 4% of that gap), and 81 formation energies by 0.06, but 20 others, in which more than five atoms move over 0.5 Å, by 0.18 (15%). Where the ionised vacancy barely stays at its site, how far it settles depends on the search. ", "lab_check": "Nothing that this method gives for defects in this film has been checked against measurements. Against six measured amorphous oxides with Sn or Mg, HSE06's gaps were on average 31% too narrow, and HISS's and DD-PBE0's 12 and 15% off (root mean squares). What follows is of the same method in oxides of In, Ga and Zn alone. We found no measured thermodynamic level or formation energy of this defect in an amorphous film, so those and their trends with composition are unchecked. In crystalline ZnO, each method makes the vacancy deep, with no stable +1 charge, as is observed. Its filled level's depth there was 32% (1.0 eV) less than its absorption peak's energy in HSE06, which misses our bar of 0.8 eV, and 9 to 11% less in DD-PBE0 and HISS. With no bar set, 53 neutral vacancies' filled levels in amorphous InGaZnO₄ were compared with the mean optical depths of states in two sorts of transistor, which were put down to vacancies only by comparison with DFT. On average HSE06's were 17 and 31% too shallow, DD-PBE0's 36 and 13% too deep, and HISS's within 15%. HSE06's gap of amorphous InGaZnO₄ is 21% under measured ones, and DD-PBE0's and HISS's are 8 to 9% over.", "cell": {"atoms": "In60 O90", "side_Å": 12.61, "film's_density_g/cm³": 7.01}, "site": "cell 2, site 129 (In4), an O that was chosen at random, apart from its cell's others", "that_O_in_the_perfect_film": {"its_metals_(and_how_many_O_each_has)": "In at 2.20 Å (5 O), In at 2.21 Å (6 O), In at 2.25 Å (6 O), In at 2.26 Å (6 O)", "Bader_charge_e": -1.27, "electron's_potential_energy_over_the_mean_at_O_eV": 0.1, "atoms_within_3.5_Å_xyz": "O 0.00 0.00 0.00; In -0.73 -0.81 -1.92; In 1.70 1.18 -0.77; In -1.42 1.74 -0.02; In -0.74 -1.89 0.99; O -2.21 -1.36 -0.46; O -1.72 1.11 -2.11; O -0.19 2.41 1.72; O 0.22 2.78 -1.03; O 0.85 0.50 -2.81; O 1.65 -2.05 1.68; O 0.35 -3.06 -0.54; O 2.89 -0.57 -1.19; In 2.31 -2.35 -0.25"}, "cell's_gap_eV": {"r²SCAN": 0.78, "HSE06": 1.74, "DD-PBE0": 2.32, "HISS": 2.67, "HSE06, relaxed": 1.84}, "calculated_static_permittivity_in_the_correction": 16.6, "charges": [{"charge": "+2", "starting_structures": "19, of which 19 went to another place or bonding", "has_settled_at_another_O_site": {"its_metals_(and_how_many_O_each_has)": "In at 2.10 Å (5 O), In at 2.13 Å (6 O), In at 2.14 Å (5 O)", "Bader_charge_e": -1.27, "electron's_potential_energy_over_the_mean_at_O_eV": 0.84}, "from_the_chosen_site_Å": 2.63, "film's_change": {"furthest_move": "O by 2.20 Å", "move_over_0.5_Å": "3 O and 1 In", "bonds_broken": "1 In–O", "bonds_made": "2 In–O"}, "atoms_within_3.5_Å_xyz": "O 1.76 1.15 0.49; In 1.69 0.47 -1.51; In 1.68 -0.54 1.73; O 0.49 -2.32 1.48; In -2.48 -0.81 -1.08; O 0.46 2.31 -1.65; O 0.78 -0.97 -2.59; O -2.29 -1.52 0.87; O 2.52 -1.57 -0.11; O -1.37 2.75 0.56; In 0.70 3.10 0.44; O -1.32 -2.49 -1.58; O -0.71 0.53 3.13; O -2.34 0.67 -2.43; In -1.15 -3.26 0.49", "formation_energy_eV": {"r²SCAN": 0.9, "HSE06": 0.96, "DD-PBE0": 1.48, "HISS": 1.99, "HSE06, relaxed": 1.0}, "of_which_the_images'_correction_in_r²SCAN_eV": 0.32, "to_add_for_a_free_energy_eV": {"for its O, against 0.2 bar of O₂": {"100 °C": -0.38}}}, {"charge": "+1", "starting_structures": "1, of which 1 gave electrons to the conduction band", "no_form": "r²SCAN found none here, and the hybrids weren't tried."}, {"charge": "0", "starting_structures": "53, of which 51 gave electrons to the conduction band and 2 went to another place or bonding", "no_form": "r²SCAN found none here, and the hybrids weren't tried."}], "level_(+2/0)_from_the_conduction_edge_eV": "None was found: in r²SCAN no starting structure held further electrons at the defect while that stayed at its site, so there it's a shallow donor.", "note_on_the_runs": "A run of rough relaxations has up to four, with the time of all and the steps of the longest.", "run_times": ["rough r²SCAN relaxations of a search, in our DFT code, 24 runs (149 to 150 atoms): 46 to 1,458 s each on 4 vCPUs (AMD EPYC, Intel Xeon).", "r²SCAN relaxation and single point, in our DFT code, 2 runs (149 to 150 atoms): 314 to 476 s each on 8 vCPUs (Intel Xeon).", "single points in HSE06, DD-PBE0, HISS, with the search for lower states, in our DFT code (149 atoms): 1,172 s on 16 vCPUs (Intel Xeon).", "HSE06 relaxation and single point, in our DFT code (149 atoms): 715 s on 16 vCPUs (Intel Xeon).", "the molecule O₂ in each method, in our DFT code (2 atoms): 202 s on 8 vCPUs (AMD EPYC).", "r²SCAN force constants by finite differences, in our DFT code (150 atoms): 180 s on 8 vCPUs (AMD EPYC).", "single points in HSE06, DD-PBE0, HISS, with the search for lower states, in our DFT code (150 atoms): 45 s on one H100.", "HSE06 relaxation and single point, in our DFT code (150 atoms): 25 s on one H100.", "single points in r²SCAN, HSE06, DD-PBE0, HISS, with the search for lower states, in our DFT code (150 atoms): 3,987 s on 32 vCPUs (Intel Xeon).", "single points in HSE06, with the search for lower states, in our DFT code (150 atoms): 543 s on 32 vCPUs (AMD EPYC)."]}